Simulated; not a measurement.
{"formula": "C14H14N4O4", "space_group": "P-1", "property": "Bader charges", "method": {"name": "r²SCAN+rVV10, with Bader's analysis of the density", "program": "our DFT code", "known_error": "In our tests on over 100 crystals, our DFT code's and VASP's mean charges of an element differed by 0.01 e in the median, and by about 0.3 e at most, in perchlorates, where our DFT code's match a calculation with all the electrons."}, "notes": ["Sites are numbered by element in the order of the structure's list, and are given only where an element's atoms differ by 0.05 e or more.", "A Bader charge is not an oxidation state: in a salt it's usually smaller, and in an alloy it also counts how the atoms share the space.", "Our own script averages the atoms' charges, and gives any maximum of the density on a bond between two like atoms of a non-metal or metalloid to those atoms."], "caution": "The crystal's structure or ground state is in some doubt; see the notes after the results.", "values": {"mean_charges_e": {"C": 0.45, "H": 0.17, "O": -1.25, "N": -0.9}, "charges_of_unlike_sites_e": {"C1": -0.01, "C2": 0.55, "C3": 0.01, "C4": 0.55, "C5": 0.0, "C6": 0.35, "C7": 1.66, "H1": 0.11, "H2": 0.05, "H3": 0.11, "H4": 0.06, "H5": 0.09, "H6": 0.13, "H7": 0.63, "N1": -1.33, "N2": -0.47}, "mean_basin_volumes_Å3": {"C": 8.9, "H": 5.4, "O": 17.5, "N": 13.4}}, "structure": {"cell": {"a": 4.62, "b": 8.541, "c": 8.823, "alpha": 107.24, "beta": 96.14, "gamma": 98.44}, "sites": [["C", "2i", 0.0413, 0.2437, 0.0329], ["C", "2i", 0.0421, 0.5187, 0.6997], ["C", "2i", 0.0647, 0.0906, 0.5148], ["C", "2i", 0.1646, 0.7889, 0.8719], ["C", "2i", 0.1721, 0.5254, 0.2147], ["C", "2i", 0.2147, 0.4029, 0.0782], ["C", "2i", 0.2881, 0.1155, 0.4079], ["H", "2i", 0.0632, 0.1496, 0.9236], ["H", "2i", 0.1105, 0.8411, 0.5051], ["H", "2i", 0.0917, 0.4288, 0.5948], ["H", "2i", 0.1723, 0.1514, 0.6397], ["H", "2i", 0.3047, 0.9107, 0.8998], ["H", "2i", 0.2972, 0.6515, 0.2501], ["H", "2i", 0.4446, 0.7104, 0.637], ["O", "2i", 0.3551, 0.0027, 0.3035], ["O", "2i", 0.4041, 0.275, 0.4394], ["N", "2i", 0.2047, 0.6725, 0.7407], ["N", "2i", 0.4175, 0.4294, 0.9749]], "relaxed_in": "r²SCAN+rVV10", "starting_structure": "a measured one from the Crystallography Open Database"}, "ground_state": {"method": "r²SCAN+rVV10", "program": "our DFT code", "energy_above_hull_meV_per_atom": 243, "magnetic_order": "none"}, "notes_on_the_results": {"notes": ["The remaining notes are on the crystal's structure and ground state.", "Its volume ends 9% smaller than in the measured structure from which it began. The calculation leaves out thermal and zero-point expansion.", "In our tests on crystals of molecules, so narrow a gap in r²SCAN+rVV10 was typically 25 to 40% narrower than HSE06's, which may itself be too narrow."]}, "run_times": {"this_property": ["Our DFT code, r²SCAN+rVV10 single point with Bader charges (36 atoms, 128 k-points): 23 s on 16 vCPUs (AMD EPYC)."]}}